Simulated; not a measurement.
{"formula": "BaCO3", "space_group": "Pmmn", "property": "vacancy", "of": {"defect": "Ba vacancy", "charge": 0}, "method": {"name": "r²SCAN supercell, relaxed in a fixed cell", "program": "dft", "known_error": "In 25 pure metals the vacancy's energy was 0.3 eV from the measured one on average and up to 1.1 eV off, and five vacancies other than O's in compounds with a gap were 0.2 to 1.1 eV too low; no alloy or metallic compound was checked, and of magnetic compounds only two oxides, whose O vacancies were 0.3 and 0.9 eV too high."}, "notes": ["It is in a supercell of 80 atoms that repeats every 10.8 Å.", "In the compound the chemical potential of Ba is at most its element's, and wherever it is lower, the vacancy costs less by as much.", "Only the neutral defect was calculated, though in a crystal with a gap a charged one may cost less.", "The remaining notes are on the crystal's structure and ground state.", "The gap in r²SCAN is typically 20 to 30% too narrow, by our tests."], "caution": "Some of these results are doubtful; see the notes after them.", "values": {"formation_energy_with_its_atom_put_in_its_element_eV": 9.62, "the_same_with_no_atom_moved_eV": 10.46, "element_as": "bcc Ba (space group Im-3m)", "change_of_net_moment_muB": 1.9}, "structure": {"origin_choice": 2, "cell": {"a": 5.188, "b": 5.539, "c": 4.627}, "sites": [["Ba", "2a", 0.25, 0.25, 0.1226], ["C", "2b", 0.25, 0.75, 0.4952], ["O", "2b", 0.25, 0.75, 0.216], ["O", "4e", 0.25, 0.5486, 0.6342]], "relaxed_in": "r²SCAN", "starting_structure": "a calculated one from the Materials Cloud three-dimensional crystals database, as copied in the data set Massive Atomic Diversity"}, "ground_state": {"method": "r²SCAN", "program": "dft", "energy_above_hull_meV_per_atom": 47, "magnetic_order": "none"}, "notes_on_the_results": {"notes": ["Relaxing moves the nearest atoms: 12 O by 0.05 to 0.23 Å outwards; 4 C by 0.04 Å outwards.", "The crystal's gap in r²SCAN is 5.22 eV, and the vacancy leaves 2.0 holes in the valence band or near it. Electrons or holes crowd the band of so small a cell, and an estimate of that, 0.05 eV, has been taken off the energy.", "Many real oxides, nitrides and halides trap a hole on one or two anions beside a cation's vacancy, and a functional without exact exchange tends to spread it. So such a vacancy's empty levels may lie much deeper in the gap, and nothing here shows that it is a shallow acceptor.", "A learned potential (PET-OMat) gave DFT its first guess, and found no other low minimum by pushing the atoms around this vacancy. Four further starting structures for DFT had a new bond between two of the vacancy's anions. Those gave no clearly lower form.", "The remaining notes are on the crystal's structure and ground state.", "The crystal lies 47 meV per atom above another structure of this formula, a measured one (COD 9013804) in space group Pnma."]}, "run_times": {"this_property": ["The learned potential PET-OMat, relaxations of a supercell with a vacancy (79 atoms, 1 defect position): 2.2 min on 16 vCPUs (AMD EPYC).", "r²SCAN relaxation in a fixed cell, 11 runs (9 k-points): from 14 s (79 atoms, 5 steps) to 1.8 min (79 atoms, spin-polarised, 5 steps) on 16 vCPUs, summing to 9.7 min.", "r²SCAN single point, 12 runs (79 atoms, spin-polarised): from 19 s to 96 s (both of those: 9 k-points) on 16 vCPUs, summing to 11 min.", "r²SCAN single point, 2 runs (10 atoms): 8 s (72 k-points) and 10 s (128 k-points) on 4 vCPUs (Intel Xeon).", "Together these used 6.2 vCPU-hours.", "Its runs, timed or not, include those on the perfect crystal, but not any shared ones behind its element's energy."]}}